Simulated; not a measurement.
{"formula": "Ba3Bi2O6", "space_group": "P-1", "property": "electronic permittivity and Born charges", "method": {"name": "HSE06 perturbation theory, with the ions held, on the structure from r²SCAN", "program": "our DFT code", "known_error": "In our tests of HSE06 on 19 crystals without moments, the electronic permittivity was typically 2% from the measured one, and at worst 35% too low."}, "notes": ["The indices and the reflectance, at normal incidence, hold well below the gap and above the vibrations, and the polarisability is by Clausius and Mossotti's relation. A single permittivity is a mean over directions, and the single index and the reflectance follow from the mean electronic permittivity. The principal indices are listed lowest first, and the birefringence is their spread.", "Tensors have x along a and y in the plane of a and b, and a Born tensor is that of the atom at its site's listed position, with a row for each direction of the field. An element's sites are numbered in the structure's order.", "The structure's stability wasn't tested in HSE06.", "The values leave out spin–orbit coupling."], "structure": {"cell": {"a": 6.344, "b": 9.93, "c": 12.091, "alpha": 74.26, "beta": 89.59, "gamma": 71.58}, "sites": [["Ba", "1a", 0, 0, 0], ["Ba", "2i", 0.1159, 0.7279, 0.7838], ["Ba", "2i", 0.1799, 0.6026, 0.1997], ["Ba", "2i", 0.4065, 0.2095, 0.4254], ["Ba", "2i", 0.4925, 0.0343, 0.799], ["Bi", "2i", 0.0475, 0.8916, 0.3836], ["Bi", "2i", 0.2535, 0.5029, 0.5742], ["Bi", "2i", 0.3497, 0.3398, 0.989], ["O", "2i", 0.0278, 0.4212, 0.3456], ["O", "2i", 0.1181, 0.8757, 0.2193], ["O", "2i", 0.2229, 0.0391, 0.3699], ["O", "2i", 0.2579, 0.9453, 0.6676], ["O", "2i", 0.2758, 0.32, 0.1562], ["O", "2i", 0.2798, 0.1553, 0.9752], ["O", "2i", 0.3049, 0.7449, 0.9835], ["O", "2i", 0.3115, 0.279, 0.6396], ["O", "2i", 0.4449, 0.5557, 0.6853]], "relaxed_in": "r²SCAN", "starting_structure": "a guess, made by putting other elements into another crystal's structure, and relaxing or resizing it with learned potentials"}, "values": {"electronic_permittivity": 3.83, "refractive_index": 1.96, "principal_refractive_indices": [1.922, 1.961, 1.988], "birefringence": 0.066, "reflectance_below_the_gap": 0.105, "electronic_polarisability_Å3_per_formula_unit": 26.8, "electronic_permittivity_tensor": [[3.89, 0.05, -0.03], [0.05, 3.9, -0.02], [-0.03, -0.02, 3.7]], "born_charges_e": [{"site": "Ba1", "mean": 3.01, "tensor": [[2.87, -0.2, -0.09], [0.36, 2.95, -0.12], [0.2, -0.24, 3.22]]}, {"site": "Ba2", "mean": 2.65, "tensor": [[2.54, 0.18, 0.12], [0.13, 2.76, -0.1], [-0.16, 0.01, 2.65]]}, {"site": "Ba3", "mean": 2.82, "tensor": [[2.83, 0.04, -0.22], [0.1, 2.83, -0.18], [-0.03, -0.17, 2.79]]}, {"site": "Ba4", "mean": 2.94, "tensor": [[3.17, -0.07, -0.04], [-0.08, 3.26, 0.35], [0.05, 0.19, 2.4]]}, {"site": "Ba5", "mean": 2.7, "tensor": [[2.57, 0.02, 0.07], [-0.22, 2.63, -0.38], [0.03, -0.14, 2.91]]}, {"site": "Bi1", "mean": 2.67, "tensor": [[2.94, 0.05, -0.04], [0.25, 2.73, 0.35], [-0.17, 0.39, 2.34]]}, {"site": "Bi2", "mean": 2.63, "tensor": [[2.82, 0.21, -0.02], [0.12, 3.04, 0.3], [0.14, 0.31, 2.02]]}, {"site": "Bi3", "mean": 2.33, "tensor": [[2.62, 0.21, -0.14], [0.22, 2.12, 0.44], [-0.2, 0.45, 2.25]]}, {"site": "O1", "mean": -2.36, "tensor": [[-2.92, 0.45, 0.69], [0.54, -2.12, -0.36], [0.33, -0.23, -2.05]]}, {"site": "O2", "mean": -2.22, "tensor": [[-1.61, -0.04, 0.2], [-0.03, -1.99, -0.74], [0.17, -0.36, -3.05]]}, {"site": "O3", "mean": -2.32, "tensor": [[-2.71, -0.9, 0.11], [-0.82, -2.58, 0.03], [-0.09, -0.15, -1.68]]}, {"site": "O4", "mean": -2.27, "tensor": [[-2.62, 0.67, -0.34], [0.44, -2.54, 0.27], [-0.08, 0.16, -1.64]]}, {"site": "O5", "mean": -2.13, "tensor": [[-1.8, 0.06, 0.56], [0.16, -1.83, -0.52], [0.5, -0.24, -2.76]]}, {"site": "O6", "mean": -2.19, "tensor": [[-2.09, -0.9, -0.01], [-0.74, -2.7, 0.08], [-0.24, -0.37, -1.77]]}, {"site": "O7", "mean": -2.22, "tensor": [[-2.95, 0.66, -0.27], [0.29, -1.87, 0.07], [0.05, 0, -1.85]]}, {"site": "O8", "mean": -2.23, "tensor": [[-1.52, -0.27, 0.11], [-0.32, -3.27, 0.85], [0.07, 0.54, -1.89]]}, {"site": "O9", "mean": -2.3, "tensor": [[-2.7, -0.26, -0.74], [-0.21, -1.93, -0.41], [-0.47, -0.28, -2.28]]}]}, "ground_state": {"method": "r²SCAN", "program": "our DFT code", "energy_above_hull_meV_per_atom": 0, "magnetic_order": "none"}, "notes_on_the_results": {"notes": ["The remaining notes are on the crystal's structure and ground state.", "An estimate puts this formula's other structure higher. It rests on a stored DFT result in VASP's r²SCAN, shifted by a fit to the scale of our DFT code's r²SCAN. Only the shift depends on a structure that a learned potential relaxed.", "Without spin–orbit coupling, a wide gap in r²SCAN of an oxide of Bi is typically within about 10% of the measured edge of absorption."]}, "run_times": {"this_property": ["Our DFT code, HSE06 single point (33 atoms, 6 k-points): 30 s on 16 vCPUs (AMD EPYC).", "Our DFT code, HSE06 DFPT permittivity and Born charges with their ground state (33 atoms, 6 k-points, further k-points of its own for the field's response): 2.1 min on 32 vCPUs (AMD EPYC).", "Together these used 75 vCPU-minutes."]}}